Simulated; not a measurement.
{"pair": "Kr–Nb", "atomic_numbers": [36, 41], "series": ["Short-range repulsion between Kr and another atom", "Short-range repulsion between Nb and another atom"], "about": "The energy of two neutral atoms as they're pushed together, over that of the separate atoms in the same method. It sets how an ion scatters and slows in plasma etching, sputtering and implantation. Each value is that of the lowest electronic state found with the nuclei at rest. A real collision can be too fast to stay in that state, and can eject electrons, and in a solid the neighbours change the last few eV.", "method": "All-electron calculations in PySCF, spin-unrestricted, with scalar relativity (spin-free X2C), Gaussian nuclei, density fitting and no spin–orbit coupling. The basis is Dyall's uncontracted all-electron triple-zeta one, to which we added even-tempered diffuse functions, and d and f functions in its gaps. It has no counterpoise correction. Of the functionals, r²SCAN is the main one, and only ωB97M-V has a term for dispersion.", "search": "At each distance r²SCAN searched the spins and the numbers of filled σ, π, δ and φ orbitals, in the like double-zeta basis, with real orbitals and the symmetry C2v. It moved one electron at a time, tried the neighbouring distances' configurations and orbitals, and tried opposite spins on the two atoms. The other methods ranked up to twelve of its configurations within 2 eV of its lowest, in that basis. Its own lowest few and each of theirs were then run in the triple-zeta basis, where each method gives its lowest. They all start from r²SCAN's orbitals, so they can miss a state that it puts higher or lacks, as where Hartree–Fock would part the two spins further, or slide into another of the same symmetry. No solution's stability was tested, so one may be a saddle point, and too high. For each free atom, up to eight within 2 eV were run in every method. A d-block atom was also run from every high-spin filling of its s and d orbitals, and of their hybrids. Under about 100 eV, Hartree–Fock then made a like search of its own for the pair, and gives the lower of its two results. MP2 and CCSD(T) weren't run on that search's states.", "correlated_methods": "CCSD(T) is unrestricted MP2 in the triple-zeta basis, plus the difference between CCSD(T) and MP2 in the double-zeta one, without its highest empty orbitals. For the pair it's the lowest over the configurations that are lowest in r²SCAN, ωB97M-V or MP2. A run with an amplitude over 0.6 has broken down, and isn't counted, for the pair or for an atom. CCSD(T) also needs the same Hartree–Fock determinant in both bases. So under 100 eV it isn't given where a jump in the difference between their MP2 correlation energies suggests otherwise, as at about 0.2% of points. MP2 and CCSD(T) correlate the outer 31 of the 77 electrons, and are given only at distances where a gap still lies between those and the rest. In MP2 tests of four heavy pairs that freeze shallow shells, that raised the repulsion by up to 4% at 20 to 110 eV, and by up to 16% at a few eV.", "formulas": "ZBL, Kr–C and Molière aren't calculations of this pair. They're the general screened Coulomb formulas that simulators of sputtering and implantation use, with the last two on Firsov's screening length, as in SDTrimSP's manual (Mutzke et al., report IPP 2019-02).", "numerical_checks": "A sample of 89 pairs was searched again, about twice as widely. Atoms with open d shells are the hardest to search, and there is one such atom in 39 of those pairs, and two in 14. Of the sample's 1845 distances, the second search was over 0.05 eV lower at 5 (at worst by 0.08 eV, for Mg–La at 2.2 Å, or 4% of its energy of 2.11 eV), and the first at 4 (at worst by 0.12 eV, for Br–Zr at 2 Å, or 7.1% of its energy of -1.67 eV). At 24 test geometries of 12 pairs, a much finer grid, exact integrals on the same density, and dropping fewer nearly dependent functions each moved r²SCAN's repulsion by at most 0.004 eV, and at most 0.7%.", "lab_check": "This sort of pair hasn't been checked against measurements, which we have only for pairs of noble gases. Pairs of noble gases missed our check against 26 curves of 14 pairs, which were fitted to the scattering of fast beams between 1954 and 1974, and mostly come from one review (Leonas, Sov. Phys. Usp. 15, 266 (1973)). At the middles of those curves, from 0.4 to 78 eV, r²SCAN's closest approach is off by a mean 5.4% (the mark was 5%, the signed mean is +3.7% and the worst 13%), CCSD(T)'s by 5.4% and the ZBL formula's by 9.7%. In its changes between pairs, of a mean 0.61 Å, r²SCAN is off by 21% (the mark was a third), with the right sign in 219 of the 222 over 0.1 Å.", "free_atoms_in_r²SCAN": {"Kr": {"spin": 0, "highest_filled_level_eV": -9.65}, "Nb": {"spin": 5, "highest_filled_level_eV": -3.62}}, "energies_eV": [{"distance_Å": 0.3, "r²SCAN": 9266.5, "LDA": 9243.0, "PBE0": 9261.8, "ωB97M-V": 9267.0, "Hartree–Fock": 9282.2, "ZBL": 9323.5, "Kr–C": 9020.9, "Molière": 9493.1}, {"distance_Å": 0.35, "r²SCAN": 6179.0, "LDA": 6159.6, "PBE0": 6174.4, "ωB97M-V": 6178.9, "Hartree–Fock": 6189.5, "ZBL": 6265.9, "Kr–C": 6068.9, "Molière": 6669.8}, {"distance_Å": 0.4, "r²SCAN": 4319.0, "LDA": 4303.1, "PBE0": 4315.5, "ωB97M-V": 4319.2, "Hartree–Fock": 4328.2, "MP2": 4323.7, "CCSD(T)": 4325.0, "ZBL": 4357.2, "Kr–C": 4214.1, "Molière": 4834.9}, {"distance_Å": 0.45, "r²SCAN": 3153.4, "LDA": 3139.8, "PBE0": 3151.2, "ωB97M-V": 3154.1, "Hartree–Fock": 3165.2, "MP2": 3158.6, "CCSD(T)": 3160.4, "ZBL": 3114.0, "Kr–C": 3001.8, "Molière": 3583.8}, {"distance_Å": 0.5, "r²SCAN": 2270.5, "LDA": 2260.2, "PBE0": 2268.8, "ωB97M-V": 2271.0, "Hartree–Fock": 2277.8, "MP2": 2272.3, "CCSD(T)": 2273.8, "ZBL": 2275.6, "Kr–C": 2183.9, "Molière": 2700.5}, {"distance_Å": 0.6, "r²SCAN": 1223.3, "LDA": 1215.6, "PBE0": 1222.4, "ωB97M-V": 1223.8, "Hartree–Fock": 1228.2, "MP2": 1223.0, "CCSD(T)": 1224.3, "ZBL": 1280.4, "Kr–C": 1216.4, "Molière": 1587.5}, {"distance_Å": 0.7, "r²SCAN": 722.2, "LDA": 716.0, "PBE0": 721.6, "ωB97M-V": 722.6, "Hartree–Fock": 726.9, "MP2": 721.5, "CCSD(T)": 722.8, "ZBL": 759.2, "Kr–C": 714.1, "Molière": 963.5}, {"distance_Å": 0.8, "r²SCAN": 455.3, "LDA": 450.3, "PBE0": 455.0, "ωB97M-V": 455.8, "Hartree–Fock": 460.5, "MP2": 454.9, "CCSD(T)": 456.3, "ZBL": 468.0, "Kr–C": 435.8, "Molière": 597.8}, {"distance_Å": 0.9, "r²SCAN": 296.5, "LDA": 292.0, "PBE0": 296.1, "ωB97M-V": 296.8, "Hartree–Fock": 302.0, "MP2": 296.0, "CCSD(T)": 297.5, "ZBL": 297.4, "Kr–C": 273.8, "Molière": 376.9}, {"distance_Å": 1.0, "r²SCAN": 196.0, "LDA": 191.7, "PBE0": 195.6, "ωB97M-V": 196.2, "Hartree–Fock": 201.5, "MP2": 195.0, "CCSD(T)": 196.7, "ZBL": 193.8, "Kr–C": 175.8, "Molière": 240.7}, {"distance_Å": 1.1, "r²SCAN": 131.0, "LDA": 126.9, "PBE0": 130.7, "ωB97M-V": 131.4, "Hartree–Fock": 137.0, "MP2": 129.5, "CCSD(T)": 131.3, "ZBL": 129.0, "Kr–C": 114.8, "Molière": 155.2}, {"distance_Å": 1.2, "r²SCAN": 88.53, "LDA": 85.02, "PBE0": 88.2, "ωB97M-V": 88.72, "Hartree–Fock": 93.63, "MP2": 87.49, "CCSD(T)": 88.73, "ZBL": 87.59, "Kr–C": 75.87, "Molière": 101.0}, {"distance_Å": 1.3, "r²SCAN": 59.97, "LDA": 56.85, "PBE0": 59.64, "ωB97M-V": 60.0, "Hartree–Fock": 64.39, "MP2": 58.95, "CCSD(T)": 60.0, "ZBL": 60.5, "Kr–C": 50.65, "Molière": 66.14}, {"distance_Å": 1.4, "r²SCAN": 40.95, "LDA": 38.21, "PBE0": 40.54, "ωB97M-V": 40.78, "Hartree–Fock": 44.82, "MP2": 40.08, "CCSD(T)": 40.9, "ZBL": 42.46, "Kr–C": 34.09, "Molière": 43.58}, {"distance_Å": 1.5, "r²SCAN": 28.08, "LDA": 25.61, "PBE0": 27.7, "ωB97M-V": 27.84, "Hartree–Fock": 31.44, "MP2": 27.23, "CCSD(T)": 27.93, "ZBL": 30.23, "Kr–C": 23.09, "Molière": 28.86}, {"distance_Å": 1.6, "r²SCAN": 19.17, "LDA": 17.13, "PBE0": 19.0, "ωB97M-V": 19.05, "Hartree–Fock": 22.11, "MP2": 18.52, "CCSD(T)": 19.11, "ZBL": 21.82, "Kr–C": 15.72, "Molière": 19.2}, {"distance_Å": 1.8, "r²SCAN": 8.722, "LDA": 7.385, "PBE0": 8.64, "ωB97M-V": 8.924, "Hartree–Fock": 10.91, "MP2": 8.454, "CCSD(T)": 8.927, "ZBL": 11.77, "Kr–C": 7.386, "Molière": 8.591}, {"distance_Å": 2.0, "r²SCAN": 3.744, "LDA": 2.751, "PBE0": 3.7, "ωB97M-V": 3.944, "Hartree–Fock": 5.312, "MP2": 3.576, "CCSD(T)": 3.868, "ZBL": 6.606, "Kr–C": 3.516, "Molière": 3.893}, {"distance_Å": 2.2, "r²SCAN": 1.457, "LDA": 0.728, "PBE0": 1.447, "ωB97M-V": 1.597, "Hartree–Fock": 2.566, "MP2": 1.371, "CCSD(T)": 1.535, "ZBL": 3.824, "Kr–C": 1.692, "Molière": 1.782}, {"distance_Å": 2.4, "r²SCAN": 0.469, "LDA": -0.057, "PBE0": 0.491, "ωB97M-V": 0.575, "Hartree–Fock": 1.256, "MP2": 0.439, "CCSD(T)": 0.525, "ZBL": 2.267, "Kr–C": 0.821, "Molière": 0.822}, {"distance_Å": 2.6, "r²SCAN": 0.082, "LDA": -0.288, "PBE0": 0.127, "ωB97M-V": 0.173, "Hartree–Fock": 0.646, "MP2": 0.081, "CCSD(T)": 0.125, "ZBL": 1.369, "Kr–C": 0.401, "Molière": 0.382}, {"distance_Å": 2.8, "r²SCAN": -0.046, "LDA": -0.302, "PBE0": 0.01, "ωB97M-V": 0.039, "Hartree–Fock": 0.365, "MP2": -0.037, "CCSD(T)": -0.013, "ZBL": 0.839, "Kr–C": 0.197, "Molière": 0.179}], "closest_approach": {"about": "The turning point of a head-on collision with that energy in the centre-of-mass frame, by interpolating each method's energies.", "values": [{"energy_eV": 1, "distance_Å": {"r²SCAN": 2.272, "LDA": 2.159, "PBE0": 2.272, "ωB97M-V": 2.295, "Hartree–Fock": 2.466, "MP2": 2.26, "CCSD(T)": 2.284, "ZBL": 2.728, "Kr–C": 2.345, "Molière": 2.349}, "formulas'_errors_in_%_of_r²SCAN's_distance": {"ZBL": 20.1, "Kr–C": 3.2, "Molière": 3.4}, "of_the_methods_but_Hartree–Fock": {"spread_in_%_of_r²SCAN's_distance": 6.0, "against_ZBL": "all stop the atoms closer together"}}, {"energy_eV": 3, "distance_Å": {"r²SCAN": 2.049, "LDA": 1.984, "PBE0": 2.047, "ωB97M-V": 2.063, "Hartree–Fock": 2.157, "MP2": 2.039, "CCSD(T)": 2.057, "ZBL": 2.292, "Kr–C": 2.043, "Molière": 2.066}, "formulas'_errors_in_%_of_r²SCAN's_distance": {"ZBL": 11.8, "Kr–C": -0.3, "Molière": 0.8}, "of_the_methods_but_Hartree–Fock": {"spread_in_%_of_r²SCAN's_distance": 3.9, "against_ZBL": "all stop the atoms closer together"}}, {"energy_eV": 10, "distance_Å": {"r²SCAN": 1.766, "LDA": 1.73, "PBE0": 1.764, "ωB97M-V": 1.771, "Hartree–Fock": 1.824, "MP2": 1.758, "CCSD(T)": 1.771, "ZBL": 1.855, "Kr–C": 1.719, "Molière": 1.762}, "formulas'_errors_in_%_of_r²SCAN's_distance": {"ZBL": 5.1, "Kr–C": -2.6, "Molière": -0.2}, "of_the_methods_but_Hartree–Fock": {"spread_in_%_of_r²SCAN's_distance": 2.3, "against_ZBL": "all stop the atoms closer together"}}, {"energy_eV": 30, "distance_Å": {"r²SCAN": 1.482, "LDA": 1.46, "PBE0": 1.479, "ωB97M-V": 1.48, "Hartree–Fock": 1.513, "MP2": 1.475, "CCSD(T)": 1.481, "ZBL": 1.502, "Kr–C": 1.433, "Molière": 1.491}, "formulas'_errors_in_%_of_r²SCAN's_distance": {"ZBL": 1.3, "Kr–C": -3.4, "Molière": 0.5}, "of_the_methods_but_Hartree–Fock": {"spread_in_%_of_r²SCAN's_distance": 1.5, "against_ZBL": "all stop the atoms closer together"}}, {"energy_eV": 100, "distance_Å": {"r²SCAN": 1.169, "LDA": 1.159, "PBE0": 1.168, "ωB97M-V": 1.169, "Hartree–Fock": 1.183, "MP2": 1.166, "CCSD(T)": 1.169, "ZBL": 1.165, "Kr–C": 1.133, "Molière": 1.202}, "formulas'_errors_in_%_of_r²SCAN's_distance": {"ZBL": -0.3, "Kr–C": -3.1, "Molière": 2.9}, "of_the_methods_but_Hartree–Fock": {"spread_in_%_of_r²SCAN's_distance": 0.9, "against_ZBL": "they disagree on the sign"}}, {"energy_eV": 300, "distance_Å": {"r²SCAN": 0.897, "LDA": 0.894, "PBE0": 0.897, "ωB97M-V": 0.897, "Hartree–Fock": 0.902, "MP2": 0.897, "CCSD(T)": 0.898, "ZBL": 0.898, "Kr–C": 0.88, "Molière": 0.951}, "formulas'_errors_in_%_of_r²SCAN's_distance": {"ZBL": 0.1, "Kr–C": -1.9, "Molière": 5.9}, "of_the_methods_but_Hartree–Fock": {"spread_in_%_of_r²SCAN's_distance": 0.5, "against_ZBL": "all stop the atoms closer together"}}, {"energy_eV": 1000, "distance_Å": {"r²SCAN": 0.637, "LDA": 0.635, "PBE0": 0.636, "ωB97M-V": 0.637, "Hartree–Fock": 0.637, "MP2": 0.636, "CCSD(T)": 0.637, "ZBL": 0.646, "Kr–C": 0.636, "Molière": 0.692}, "formulas'_errors_in_%_of_r²SCAN's_distance": {"ZBL": 1.5, "Kr–C": -0.1, "Molière": 8.8}, "of_the_methods_but_Hartree–Fock": {"spread_in_%_of_r²SCAN's_distance": 0.2, "against_ZBL": "all stop the atoms closer together"}}, {"energy_eV": 3000, "distance_Å": {"r²SCAN": 0.4577, "LDA": 0.457, "PBE0": 0.4576, "ωB97M-V": 0.4577, "Hartree–Fock": 0.4583, "MP2": 0.458, "CCSD(T)": 0.458, "ZBL": 0.4558, "Kr–C": 0.4501, "Molière": 0.4811}, "formulas'_errors_in_%_of_r²SCAN's_distance": {"ZBL": -0.4, "Kr–C": -1.7, "Molière": 5.1}, "of_the_methods_but_Hartree–Fock": {"spread_in_%_of_r²SCAN's_distance": 0.2, "against_ZBL": "all stop the atoms farther apart"}}]}, "momentum_transfer_cross_section": {"about": "The classical scattering integral of 1 − cos θ over the impact area, at that energy in the centre-of-mass frame, by our own quadrature. A calculated curve counts only where it's positive, so the pair's attraction is left out. The nuclear stopping is the energy that the moving atom loses to one at rest, integrated over the impact area, and so is that area times half its loss in a head-on collision. It's for the elements' mean masses, and leaves out electronic stopping.", "values": [{"energy_eV": 100, "area_Å²": {"r²SCAN": 5.0, "LDA": 4.9, "PBE0": 4.98, "ωB97M-V": 4.99, "Hartree–Fock": 5.13, "MP2": 4.96, "CCSD(T)": 4.99, "ZBL": 4.97, "Kr–C": 4.66, "Molière": 5.17}, "formulas'_errors_in_%_of_r²SCAN's_area": {"ZBL": -0.5, "Kr–C": -6.7, "Molière": 3.6}, "nuclear_stopping": {"Kr on Nb": {"energy_in_the_laboratory_eV": 190, "eV_Å²": {"r²SCAN": 474.0, "ZBL": 471.0}}, "Nb on Kr": {"energy_in_the_laboratory_eV": 211, "eV_Å²": {"r²SCAN": 525.0, "ZBL": 522.0}}}}, {"energy_eV": 300, "area_Å²": {"r²SCAN": 3.05, "LDA": 3.02, "PBE0": 3.05, "ωB97M-V": 3.06, "Hartree–Fock": 3.1, "MP2": 3.05, "CCSD(T)": 3.06, "ZBL": 3.02, "Kr–C": 2.9, "Molière": 3.34}, "formulas'_errors_in_%_of_r²SCAN's_area": {"ZBL": -1.0, "Kr–C": -5.1, "Molière": 9.3}, "nuclear_stopping": {"Kr on Nb": {"energy_in_the_laboratory_eV": 571, "eV_Å²": {"r²SCAN": 869.0, "ZBL": 860.0}}, "Nb on Kr": {"energy_in_the_laboratory_eV": 633, "eV_Å²": {"r²SCAN": 963.0, "ZBL": 954.0}}}}, {"energy_eV": 1000, "area_Å²": {"r²SCAN": 1.59, "LDA": 1.59, "PBE0": 1.59, "ωB97M-V": 1.59, "Hartree–Fock": 1.6, "MP2": 1.59, "CCSD(T)": 1.6, "ZBL": 1.63, "Kr–C": 1.57, "Molière": 1.86}, "formulas'_errors_in_%_of_r²SCAN's_area": {"ZBL": 2.0, "Kr–C": -1.4, "Molière": 16.8}, "nuclear_stopping": {"Kr on Nb": {"energy_in_the_laboratory_eV": 1902, "eV_Å²": {"r²SCAN": 1510.0, "ZBL": 1540.0}}, "Nb on Kr": {"energy_in_the_laboratory_eV": 2109, "eV_Å²": {"r²SCAN": 1680.0, "ZBL": 1710.0}}}}, {"energy_eV": 3000, "area_Å²": {"r²SCAN": 0.834, "LDA": 0.832, "PBE0": 0.834, "ωB97M-V": 0.834, "Hartree–Fock": 0.835, "MP2": 0.835, "CCSD(T)": 0.835, "ZBL": 0.844, "Kr–C": 0.821, "Molière": 0.962}, "formulas'_errors_in_%_of_r²SCAN's_area": {"ZBL": 1.2, "Kr–C": -1.6, "Molière": 15.3}, "nuclear_stopping": {"Kr on Nb": {"energy_in_the_laboratory_eV": 5706, "eV_Å²": {"r²SCAN": 2370.0, "ZBL": 2400.0}}, "Nb on Kr": {"energy_in_the_laboratory_eV": 6326, "eV_Å²": {"r²SCAN": 2630.0, "ZBL": 2660.0}}}}]}, "electronic_states": {"about": "In r²SCAN. The screening is the energy as a share of the bare nuclei's repulsion. The spin is the excess of electrons with one spin over those with the other, or 2S. Where S² is well over S(S + 1), the determinant mixes several spin states, and its spin needn't be the true ground state's. Other methods' spins are given where their lowest configuration's differs. A dipole is positive if the second atom's end is. The next configuration's energy is over the lowest's, and is given only where one that was run lies within 1 eV. It has to differ in its numbers of σ, π, δ or φ electrons, or of doubly filled orbitals.", "values": [{"distance_Å": 0.3, "screening": 0.131, "electrons": "30 σ, 34 π, 12 δ, 1 φ", "spin": 3, "S²": 3.77, "highest_filled_level_eV": -4.26, "dipole_D": -1.79, "next_configuration_eV": 0.28, "starts_tried": 15}, {"distance_Å": 0.35, "screening": 0.102, "electrons": "29 σ, 36 π, 12 δ", "spin": 1, "S²": 0.76, "highest_filled_level_eV": -4.03, "dipole_D": -0.85, "starts_tried": 7}, {"distance_Å": 0.4, "screening": 0.0813, "electrons": "29 σ, 36 π, 12 δ", "spin": 1, "S²": 0.76, "highest_filled_level_eV": -4.38, "dipole_D": -0.92, "starts_tried": 8}, {"distance_Å": 0.45, "screening": 0.0668, "electrons": "29 σ, 36 π, 12 δ", "spin": 1, "S²": 0.75, "highest_filled_level_eV": -5.54, "dipole_D": 0.35, "next_configuration_eV": 0.26, "starts_tried": 13}, {"distance_Å": 0.5, "screening": 0.0534, "electrons": "31 σ, 34 π, 12 δ", "spin": 3, "S²": 3.75, "highest_filled_level_eV": -4.96, "dipole_D": -0.99, "starts_tried": 12}, {"distance_Å": 0.6, "screening": 0.0345, "electrons": "31 σ, 34 π, 12 δ", "spin": 3, "S²": 3.75, "highest_filled_level_eV": -4.1, "dipole_D": -1.27, "spin_in_other_methods": {"LDA": 1, "PBE0": 1, "ωB97M-V": 1, "MP2": 1, "CCSD(T)": 1}, "next_configuration_eV": 0.11, "starts_tried": 14}, {"distance_Å": 0.7, "screening": 0.0238, "electrons": "31 σ, 34 π, 12 δ", "spin": 3, "S²": 3.75, "highest_filled_level_eV": -3.95, "dipole_D": -1.48, "spin_in_other_methods": {"LDA": 1, "PBE0": 1, "ωB97M-V": 1, "MP2": 1, "CCSD(T)": 1}, "next_configuration_eV": 0.02, "starts_tried": 14}, {"distance_Å": 0.8, "screening": 0.0171, "electrons": "31 σ, 34 π, 12 δ", "spin": 3, "S²": 3.76, "highest_filled_level_eV": -4.11, "dipole_D": -1.4, "spin_in_other_methods": {"LDA": 1}, "next_configuration_eV": 0.47, "starts_tried": 12}, {"distance_Å": 0.9, "screening": 0.0126, "electrons": "31 σ, 34 π, 12 δ", "spin": 3, "S²": 3.76, "highest_filled_level_eV": -4.25, "dipole_D": -0.98, "next_configuration_eV": 0.64, "starts_tried": 13}, {"distance_Å": 1.0, "screening": 0.00922, "electrons": "31 σ, 34 π, 12 δ", "spin": 3, "S²": 3.76, "highest_filled_level_eV": -4.12, "dipole_D": -0.36, "spin_in_other_methods": {"LDA": 1, "MP2": 1, "CCSD(T)": 1}, "next_configuration_eV": 0.13, "starts_tried": 19}, {"distance_Å": 1.1, "screening": 0.00678, "electrons": "33 σ, 32 π, 12 δ", "spin": 1, "S²": 0.76, "highest_filled_level_eV": -3.95, "dipole_D": -1.53, "spin_in_other_methods": {"Hartree–Fock": 5}, "next_configuration_eV": 0.53, "starts_tried": 19}, {"distance_Å": 1.2, "screening": 0.005, "electrons": "34 σ, 32 π, 11 δ", "spin": 1, "S²": 0.75, "highest_filled_level_eV": -4.02, "dipole_D": -0.98, "spin_in_other_methods": {"Hartree–Fock": 5}, "next_configuration_eV": 0.46, "starts_tried": 18}, {"distance_Å": 1.3, "screening": 0.00367, "electrons": "34 σ, 32 π, 11 δ", "spin": 1, "S²": 0.75, "highest_filled_level_eV": -3.48, "dipole_D": -0.43, "spin_in_other_methods": {"Hartree–Fock": 5}, "next_configuration_eV": 0.18, "starts_tried": 21}, {"distance_Å": 1.4, "screening": 0.0027, "electrons": "34 σ, 33 π, 10 δ", "spin": 3, "S²": 3.76, "highest_filled_level_eV": -3.64, "dipole_D": -0.12, "next_configuration_eV": 0.18, "starts_tried": 19}, {"distance_Å": 1.5, "screening": 0.00198, "electrons": "34 σ, 33 π, 10 δ", "spin": 3, "S²": 3.77, "highest_filled_level_eV": -3.61, "dipole_D": -0.16, "spin_in_other_methods": {"Hartree–Fock": 5}, "next_configuration_eV": 0.02, "starts_tried": 19}, {"distance_Å": 1.6, "screening": 0.00144, "electrons": "33 σ, 34 π, 10 δ", "spin": 5, "S²": 8.76, "highest_filled_level_eV": -3.39, "dipole_D": -0.35, "spin_in_other_methods": {"LDA": 3, "PBE0": 3, "ωB97M-V": 3, "MP2": 3, "CCSD(T)": 3}, "next_configuration_eV": 0.17, "starts_tried": 21}, {"distance_Å": 1.8, "screening": 0.000739, "electrons": "33 σ, 34 π, 10 δ", "spin": 5, "S²": 8.76, "highest_filled_level_eV": -3.29, "dipole_D": -0.76, "spin_in_other_methods": {"ωB97M-V": 3}, "next_configuration_eV": 0.57, "starts_tried": 16}, {"distance_Å": 2.0, "screening": 0.000352, "electrons": "33 σ, 34 π, 10 δ", "spin": 5, "S²": 8.76, "highest_filled_level_eV": -3.26, "dipole_D": -1.13, "next_configuration_eV": 0.7, "starts_tried": 16}, {"distance_Å": 2.2, "screening": 0.000151, "electrons": "33 σ, 34 π, 10 δ", "spin": 5, "S²": 8.76, "highest_filled_level_eV": -3.18, "dipole_D": -1.42, "next_configuration_eV": 0.83, "starts_tried": 16}, {"distance_Å": 2.4, "screening": 5.3e-05, "electrons": "33 σ, 34 π, 10 δ", "spin": 5, "S²": 8.75, "highest_filled_level_eV": -3.19, "dipole_D": -1.61, "next_configuration_eV": 0.8, "starts_tried": 16}, {"distance_Å": 2.6, "screening": 1.01e-05, "electrons": "33 σ, 34 π, 10 δ", "spin": 5, "S²": 8.75, "highest_filled_level_eV": -3.25, "dipole_D": -1.66, "next_configuration_eV": 0.58, "starts_tried": 16}, {"distance_Å": 2.8, "screening": -6.06e-06, "electrons": "33 σ, 34 π, 10 δ", "spin": 5, "S²": 8.75, "highest_filled_level_eV": -3.33, "dipole_D": -1.58, "next_configuration_eV": 0.4, "starts_tried": 20}]}, "convergence_with_the_basis": [{"distance_Å": 0.45, "r²SCAN_eV": {"double_zeta": 3175.2, "triple_zeta": 3153.4, "quadruple_zeta": 3150.2}, "triple_over_quadruple_in_%": 0.1}, {"distance_Å": 0.9, "r²SCAN_eV": {"double_zeta": 297.6, "triple_zeta": 296.5, "quadruple_zeta": 295.2}, "triple_over_quadruple_in_%": 0.4}, {"distance_Å": 1.5, "r²SCAN_eV": {"double_zeta": 28.25, "triple_zeta": 28.08, "quadruple_zeta": 27.95}, "triple_over_quadruple_in_%": 0.5}, {"distance_Å": 2.0, "r²SCAN_eV": {"double_zeta": 3.756, "triple_zeta": 3.744, "quadruple_zeta": 3.725}, "triple_over_quadruple_in_%": 0.5}], "against_VASP": {"about": "How close VASP's PAW files can come. These are other runs than those above: r²SCAN without spin and with Fermi smearing of 0.3 eV, for the pair and its atoms, so that both codes treat spin and occupations alike. The values are free energies. VASP had its PBE-made files, a cubic box of 11 Å and the stated cutoff. Its error is against PySCF with all electrons, and includes those of its frozen cores, its overlapping spheres, its cutoff and its box, and that of PySCF's basis. The box's reached 3.5% in tests with Cs, at 3 eV. VASP's error is given as a percentage only where the all-electron repulsion is over 3 eV. A null is a run that didn't converge or finish, as VASP's may not where its spheres overlap far.", "values": [{"distance_Å": 1.0, "all_electrons_eV": 193.8, "VASP_eV": {"Kr and Nb_pv at 400 eV": 172.0, "Kr and Nb_sv at 400 eV": 184.8, "Kr_GW and Nb_sv_GW at 900 eV": 187.2}, "error_in_%": {"Kr and Nb_pv at 400 eV": -11.3, "Kr and Nb_sv at 400 eV": -4.6, "Kr_GW and Nb_sv_GW at 900 eV": -3.4}}, {"distance_Å": 1.1, "all_electrons_eV": 128.9, "VASP_eV": {"Kr and Nb_pv at 400 eV": 123.9, "Kr and Nb_sv at 400 eV": 127.6, "Kr_GW and Nb_sv_GW at 900 eV": 126.5}, "error_in_%": {"Kr and Nb_pv at 400 eV": -3.9, "Kr and Nb_sv at 400 eV": -1.0, "Kr_GW and Nb_sv_GW at 900 eV": -1.9}}, {"distance_Å": 1.2, "all_electrons_eV": 86.31, "VASP_eV": {"Kr and Nb_pv at 400 eV": 89.51, "Kr and Nb_sv at 400 eV": 88.12, "Kr_GW and Nb_sv_GW at 900 eV": 85.36}, "error_in_%": {"Kr and Nb_pv at 400 eV": 3.7, "Kr and Nb_sv at 400 eV": 2.1, "Kr_GW and Nb_sv_GW at 900 eV": -1.1}}, {"distance_Å": 1.3, "all_electrons_eV": 57.83, "VASP_eV": {"Kr and Nb_pv at 400 eV": 63.21, "Kr and Nb_sv at 400 eV": 60.06, "Kr_GW and Nb_sv_GW at 900 eV": 57.16}, "error_in_%": {"Kr and Nb_pv at 400 eV": 9.3, "Kr and Nb_sv at 400 eV": 3.9, "Kr_GW and Nb_sv_GW at 900 eV": -1.1}}, {"distance_Å": 1.4, "all_electrons_eV": 38.94, "VASP_eV": {"Kr and Nb_pv at 400 eV": 43.69, "Kr and Nb_sv at 400 eV": 40.62, "Kr_GW and Nb_sv_GW at 900 eV": 38.48}, "error_in_%": {"Kr and Nb_pv at 400 eV": 12.2, "Kr and Nb_sv at 400 eV": 4.3, "Kr_GW and Nb_sv_GW at 900 eV": -1.2}}, {"distance_Å": 1.5, "all_electrons_eV": 26.25, "VASP_eV": {"Kr and Nb_pv at 400 eV": 29.67, "Kr and Nb_sv at 400 eV": 27.28, "Kr_GW and Nb_sv_GW at 900 eV": 26.01}, "error_in_%": {"Kr and Nb_pv at 400 eV": 13.0, "Kr and Nb_sv at 400 eV": 3.9, "Kr_GW and Nb_sv_GW at 900 eV": -0.9}}, {"distance_Å": 1.6, "all_electrons_eV": 17.63, "VASP_eV": {"Kr and Nb_pv at 400 eV": 19.82, "Kr and Nb_sv at 400 eV": 18.19, "Kr_GW and Nb_sv_GW at 900 eV": 17.55}, "error_in_%": {"Kr and Nb_pv at 400 eV": 12.4, "Kr and Nb_sv at 400 eV": 3.2, "Kr_GW and Nb_sv_GW at 900 eV": -0.4}}, {"distance_Å": 1.8, "all_electrons_eV": 7.715, "VASP_eV": {"Kr and Nb_pv at 400 eV": 8.483, "Kr and Nb_sv at 400 eV": 7.859, "Kr_GW and Nb_sv_GW at 900 eV": 7.733}, "error_in_%": {"Kr and Nb_pv at 400 eV": 10.0, "Kr and Nb_sv at 400 eV": 1.9, "Kr_GW and Nb_sv_GW at 900 eV": 0.2}}, {"distance_Å": 2.0, "all_electrons_eV": 3.153, "VASP_eV": {"Kr and Nb_pv at 400 eV": 3.443, "Kr and Nb_sv at 400 eV": 3.195, "Kr_GW and Nb_sv_GW at 900 eV": 3.152}, "error_in_%": {"Kr and Nb_pv at 400 eV": 9.2, "Kr and Nb_sv at 400 eV": 1.3, "Kr_GW and Nb_sv_GW at 900 eV": 0.0}}, {"distance_Å": 2.2, "all_electrons_eV": 1.153, "VASP_eV": {"Kr and Nb_pv at 400 eV": 1.277, "Kr and Nb_sv at 400 eV": 1.163, "Kr_GW and Nb_sv_GW at 900 eV": 1.141}}]}, "run_times": ["a free atom's levels in PySCF, in r²SCAN and then Hartree–Fock, to choose its frozen core, 2 runs (1 atoms): 3 to 13 s each on 16 vCPUs (AMD EPYC, Intel Xeon).", "all-electron runs of a free atom in PySCF: a search of its configurations in r²SCAN, and then LDA, PBE0, ωB97M-V, Hartree–Fock, MP2 and CCSD(T), 2 runs (1 atoms): 10 to 170 s each on 16 vCPUs (AMD EPYC).", "all-electron runs of the pair at each distance in PySCF: a search of its configurations in r²SCAN, and then LDA, PBE0, ωB97M-V, Hartree–Fock, MP2 and CCSD(T) (2 atoms): 3,908 s on 32 vCPUs (AMD EPYC).", "a search of the pair's configurations, in all-electron Hartree–Fock in PySCF (2 atoms): 3,912 s on 16 vCPUs (Intel Xeon).", "all-electron runs of a free atom in PySCF, from each high-spin filling of its s and d orbitals: r²SCAN, LDA, PBE0, ωB97M-V, Hartree–Fock, MP2 and CCSD(T) (1 atoms): 182 s on 16 vCPUs (AMD EPYC).", "all-electron r²SCAN single points without spin in PySCF, of the pair and its atoms (2 atoms): 90 s on 16 vCPUs (AMD EPYC)."]}